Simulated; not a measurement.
{"formula": "Pd5Pt2Ga3", "space_group": "C2/m", "property": "relaxed structure and formation energy", "method": {"name": "r²SCAN", "program": "our DFT code", "known_error": "On alloys and other crystals with few anions or none in our tests, it missed measured formation enthalpies by 0.05 eV per atom and volumes by 1.5% on average. Its competing phases and elements may have used any of our builds. Put on one zero, their energies agreed within 0.13 meV per atom in nine of ten, but about one magnetic run in fifty ended in another state."}, "notes": ["A learned potential took the relaxation's first steps, and DFT finished it. No distortion of lower symmetry was looked for, except any that an order of spins or orbitals brings, so the crystal may be unstable against one.", "The values with spin–orbit coupling rest on a further run, with no atom moved. All the others leave it out. In our tests on six compounds, our DFT code and VASP differed by 0.01 eV per atom on average in the coupling's effect on the formation energy.", "The hull is built from a list of measured and predicted phases of these elements, in the same method. Most of those were relaxed by a learned potential and then loosely by DFT, which in a few left the potential's cell as it was.", "In our tests the cohesive energies of 22 transition metals missed by 0.4 eV per atom on average, and a compound carries its elements' errors in proportion.", "The states at the Fermi level are averaged over about 0.1 eV.", "A label such as Pd1 counts that element's sites, in the structure's order.", "The formation energy is relative to fcc Pd (ferromagnetic in r²SCAN, unlike the real metal; the moments lower that metal by about 10 meV per Pd atom), fcc Pt and α-Ga.", "Our list of phases has no other structure of this formula, so none was compared."], "values": {"formation_energy_eV_per_atom": -0.587, "energy_above_hull_meV_per_atom": 2, "cohesive_energy_eV_per_atom": 4.62, "band_gap_eV": 0.0, "states_at_fermi_level_per_eV_per_atom": 0.28, "unenhanced_sommerfeld_coefficient_mJ_per_K2_per_mol_of_atoms": 0.66, "density_g_per_cm3": 12.75, "volume_Å3_per_atom": 14.74, "magnetic_order": "none", "formation_energy_with_spin_orbit_eV_per_atom": -0.571, "band_gap_with_spin_orbit_eV": 0.0, "states_at_fermi_level_with_spin_orbit_per_eV_per_atom": 0.29, "dimensions_of_bonding": 3, "is_polar": false, "nearest_neighbours_Å": {"Pd–Ga": 2.54, "Pt–Ga": 2.55}, "neighbours": {"Pd1": "4 Ga (2 at 2.55 and 2 at 2.74 Å), 4 Pt at 2.83 Å and 4 Pd at 2.84 Å [cuboctahedron]", "Pd2": "5 Ga (3 at 2.56, 1 at 2.72 and 1 at 2.93 Å), 5 Pd (2 at 2.83, 1 at 2.91 and 2 at 2.94 Å) and 3 Pt (2 at 2.85 and 1 at 3.01 Å)", "Pd3": "4 Ga (2 at 2.54 and 2 at 2.92 Å), 3 Pt (1 at 2.79 and 2 at 2.80 Å) and 6 Pd at 2.83 to 3.02 Å", "Pt": "5 Ga (2 at 2.55, 1 at 2.57 and 2 at 3.11 Å) and 8 Pd at 2.79 to 3.01 Å", "Ga1": "8 Pd (4 at 2.54, 2 at 2.72 and 2 at 2.74 Å) and 4 Pt at 3.11 Å", "Ga2": "3 Pt (2 at 2.55 and 1 at 2.57 Å) and 7 Pd (4 at 2.55 to 2.56 and 3 at 2.92 to 2.93 Å)"}, "shortest_distances_of_other_pairs_Å": {"Ga–Ga": 3.32, "Pt–Pt": 3.89}, "lowest_mixture_of_other_formulas": [{"formula": "Pd13Ga5", "space_group": "C2/m", "share_of_atoms": 0.491, "formation_energy_eV_per_atom": -0.558, "structure_is_from": "the Materials Project"}, {"formula": "PdPtGa", "space_group": "Pnma", "share_of_atoms": 0.436, "formation_energy_eV_per_atom": -0.641, "structure_is_from": "Alexandria"}, {"formula": "Pt3Ga", "space_group": "P4/mbm", "share_of_atoms": 0.073, "formation_energy_eV_per_atom": -0.48, "structure_is_from": "the Materials Project"}], "energy_above_that_mixture_meV_per_atom": 2}, "structure": {"cell": {"a": 13.69, "b": 4.075, "c": 5.475, "beta": 105.16}, "sites": [["Pd", "2a", 0, 0, 0], ["Pd", "4i", 0.2056, 0, 0.6328], ["Pd", "4i", 0.419, 0, 0.642], ["Pt", "4i", 0.3746, 0, 0.1124], ["Ga", "2c", 0, 0, 0.5], ["Ga", "4i", 0.1927, 0, 0.1584]], "relaxed_in": "r²SCAN", "before_relaxation": {"source": "a calculated one, made by putting other elements into a structure from the Materials Project or the Crystallography Open Database and relaxing it with the learned potential PET-OMat", "space_group": "C2/m", "cell": {"a": 13.78, "b": 4.115, "c": 5.52, "beta": 104.85}, "sites": [["Pd", "2a", 0, 0, 0], ["Pd", "4i", 0.2057, 0, 0.6344], ["Pd", "4i", 0.4179, 0, 0.6426], ["Pt", "4i", 0.376, 0, 0.1152], ["Ga", "2c", 0, 0, 0.5], ["Ga", "4i", 0.1924, 0, 0.1581]]}}, "notes_on_the_results": {"notes": ["No lower state came from starting with parallel spins."]}, "run_times": {"relaxation_and_ground_state": ["The learned potential PET-MAD, first guess at the structure, which DFT may not use (10 atoms): 11 s on 4 vCPUs (AMD EPYC).", "Our DFT code, r²SCAN single point, 2 runs (10 atoms): 15 s (243 k-points, light settings) and 16 s (72 k-points, spin-polarised) on 4 vCPUs (AMD EPYC).", "Our DFT code, r²SCAN single point, 3 runs (10 atoms): from 9 s (243 k-points, spin-polarised, light settings) to 13 s (675 k-points) on 16 vCPUs (AMD EPYC), summing to 33 s.", "Our DFT code, r²SCAN relaxation, 2 runs (10 atoms): 16 s (280 k-points, 5 steps) and 24 s (675 k-points, 4 steps) on 16 vCPUs (AMD EPYC).", "Our DFT code, r²SCAN single point with band energies (10 atoms, 315 k-points, bands at 431 k-points): 16 s on 16 vCPUs (AMD EPYC).", "Our DFT code, r²SCAN single point with density of states (10 atoms, 144 k-points, 1,152-point k-mesh for the density of states): 13 s on 16 vCPUs (AMD EPYC).", "Our DFT code, r²SCAN+SOC single point with density of states (10 atoms, 144 k-points, 1,152-point k-mesh for the density of states): 44 s on 16 vCPUs (AMD EPYC).", "Together these used 42 vCPU-minutes."]}}